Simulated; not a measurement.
{"formula": "Ga5P3Se3", "space_group": "Pmm2", "property": "point defect", "of": {"defect": "Se on Ga's site", "site": ["Ga", "2h", 0.5, 0.1632, 0.4969]}, "method": {"name": "DD-RSH-CAM supercell at one k-point, with the atoms held where r²SCAN left them after a search in PBEsol, and corrected for its size", "program": "VASP 6.6.1, with our DFT code for the band gap and the permittivities, our DFT code for the search for higher spins, and pydefect 0.10.1 for the correction"}, "notes": ["Only the nearest neighbours are listed, so longer bonds may be left out."], "caution": "Some of these results are doubtful; see the notes after them.", "structure": {"cell": {"a": 3.86, "b": 11.578, "c": 5.509}, "sites": [["Ga", "1a", 0, 0, 0], ["Ga", "2g", 0, 0.3365, 0.0084], ["Ga", "2h", 0.5, 0.1632, 0.4969], ["P", "1c", 0.5, 0, 0.7516], ["P", "2g", 0, 0.1667, 0.2493], ["Se", "1b", 0, 0.5, 0.2591], ["Se", "2h", 0.5, 0.3412, 0.7306]], "relaxed_in": "r²SCAN", "starting_structure": "a calculated one, made by putting other elements into a structure from the Materials Project or the Crystallography Open Database and relaxing it with the learned potential PET-OMat"}, "values": {"host_band_gap_eV": 1.8, "stable_charges": null, "transition_levels": [{"charges": "+1/0", "above_valence_band_eV": null, "below_conduction_band_eV": null}, {"charges": "0/-1", "above_valence_band_eV": null, "below_conduction_band_eV": null}, {"charges": "-1/-3", "above_valence_band_eV": 1.73, "below_conduction_band_eV": 0.07}]}, "ground_state": {"method": "r²SCAN", "program": "our DFT code", "energy_above_hull_meV_per_atom": 6, "magnetic_order": "none"}, "notes_on_the_results": {"notes": ["Charges from +3 to −3 were calculated, in a supercell of 55 atoms whose images lie 9.5 Å apart. There, at one mean-value k-point, away from Γ, VASP relaxed 29 defect structures with PBEsol, and then, with r²SCAN, the best at each charge that the defect held. A relaxation stops, often at its first step in the second functional, once it is predicted to gain under 4 meV more in the first or 8 meV in the second, and that gain is counted. One that runs out of steps may have up to 50 meV left. The size correction (after Kumagai and Oba) uses a static permittivity of 10.4 to 11.9 by axis. Of three sites it is on the one that is lowest in PBEsol at a charge of +3. Its other charges were started only there, and on another site its levels may differ.", "VASP then ran DD-RSH-CAM on six of the defect's structures and on the perfect cell, with the atoms held. Those are the states that were stable in r²SCAN or might become so, and the hybrid hasn't tested any other charge. The valence-band top is the perfect cell's highest level, moved by r²SCAN's step from its k-point to the true top, and the gap of 1.8 eV is DD-RSH-CAM's by our DFT code. DD-RSH-CAM's share of exact exchange falls from 100% at short range to 12% at long range, which is the inverse of the crystal's electronic permittivity, and is half way between at 0.4 Å.", "The level (−1/−3) lies 1.73 eV above the valence-band top and 0.07 eV below the conduction-band bottom. It takes more than one electron at once, but there the charge −2 lies 0.10 eV higher, so near that a negative U isn't shown.", "At a charge of +1, it has 3 P at 2.44 to 2.49 Å and 1 Se at 2.85 Å, where Ga had 3 P at 2.36 Å and 1 Se at 2.43 Å. At a charge of 0, with one unpaired electron and 72% of the atoms' spin on two Se and two P, it has 3 P at 2.47 Å and 1 Se at 3.07 Å, where Ga had 3 P at 2.36 Å and 1 Se at 2.43 Å, and lies 0.3 Å off the site. At a charge of −1, it has 3 P at 2.42 to 2.50 Å, where Ga had 3 P at 2.36 Å and 1 Se at 2.43 Å (of which 1 Se is now 3.25 Å away), and lies 0.7 Å off the site. At a charge of −3, it has 2 P at 2.35 to 2.61 Å and 1 Ga at 2.53 Å, where Ga had 3 P at 2.36 Å and 1 Se at 2.43 Å (of which 1 P is now 3.27 Å away and 1 Se is now 3.27 Å away), and lies 1.3 Å off the site, and one P atom has moved 1.0 Å away from the defect's site.", "Where a closed shell's last filled and first empty orbitals lay close in energy and were at least partly localised, our DFT code relaxed it in r²SCAN both without spin and as a triplet. For the charge of +1, where they lay 0.37 eV apart, the triplet puts a hole into the valence band, and so isn't counted as a state of the defect; its total energy is 0.11 eV higher than the closed shell's. With the true, wider gap the defect might hold such a triplet, so the spin at +1 is unsure in r²SCAN. Our DFT code then ran DD-RSH-CAM on both spins, each held at its own structure in r²SCAN. In DD-RSH-CAM the triplet at +1 puts a carrier into a band. At the closed shell's structure instead, the triplet lies 0.59 eV higher than the closed shell. No state with opposed spins and no net moment was sought.", "That near the conduction-band bottom, and at so high a charge, (−1/−3) may not lie in the gap at all, given the error of the correction for the cell's size.", "The study in r²SCAN has these doubts, which the hybrid hasn't tested. A separate search, for the crystal's doping limits, found this defect lower, with a formation energy at the valence-band top of 2.54 eV at a charge of +1, though perhaps on another site. So a stable charge or a level may be missing or wrong here.", "The charge 0 is stable by only 0.09 eV, which is within this method's error, so it may not be stable at all.", "At some charges this defect may have a lower structure than the one that is described here, on this site or another. So the values that this is likeliest to change aren't given, and the others are for the structures that were found.", "The remaining notes are on the crystal's structure and ground state.", "At its size, the gap in r²SCAN is typically 20 to 40% too narrow, by our tests, and can be under half the real one."], "on_the_method": {"known_error": "This sort of defect wasn't checked systematically, but donors' levels deeper than 0.1 eV were 0.4 eV from measured ones on average, and anion vacancies' 0.2 eV."}}, "run_times": {"this_property": ["Our DFT code, r²SCAN DFPT permittivity and Born charges with their ground state (11 atoms, 100 k-points, 384-point k-mesh for the density and further k-points of its own for the field's response): 65 s on 16 vCPUs (AMD EPYC).", "Our DFT code, RPA@r²SCAN dielectric matrix at one q-point with its ground state (11 atoms, 4 k-points, 1,027 empty bands, 150 eV screening cutoff): 67 s on 16 vCPUs (Intel Xeon).", "Our DFT code, DD-RSH-CAM single point (11 atoms, 64 k-points): 59 s on 16 vCPUs (AMD EPYC).", "Our DFT code, DD-RSH-CAM's screened stand-in single point with band energies (11 atoms, 64 k-points, bands at 4 k-points): 2.5 min on 16 vCPUs (AMD EPYC).", "Our DFT code, r²SCAN single point (11 atoms, 32 k-points): 10 s on 4 vCPUs (AMD EPYC).", "Our DFT code, HSE06 single point with band energies (11 atoms, 64 k-points, bands at 4 k-points): 1.8 min on 16 vCPUs (AMD EPYC).", "Our DFT code, r²SCAN single point with band energies (11 atoms, 72 k-points, bands at 4 k-points): 13 s on 4 vCPUs (AMD EPYC).", "Our DFT code, r²SCAN DFPT Γ-point phonons, permittivity and Born charges with their ground state (11 atoms, 100 k-points, 384-point k-mesh for the density and further k-points of its own for the field's response): 87 s on 16 vCPUs (AMD EPYC).", "pydefect, finite-size charge corrections, 45 runs: 2 to 4 s each on 4 vCPUs (AMD EPYC), summing to 1.8 min.", "Our DFT code, r²SCAN relaxation of a supercell's atoms, to compare its spins, 2 runs (55 atoms, 1 k-point): 2.6 min (3 steps) and 10 min (spin-polarised, 6 steps) on 4 vCPUs (Intel Xeon).", "Our DFT code, DD-RSH-CAM single point of a supercell, to compare its spins, 3 runs (55 atoms, 1 k-point): from 4.0 min to 11 min (spin-polarised) on 4 vCPUs (Intel Xeon), summing to 20 min.", "Its runs, timed or not, include those on the perfect crystal, and the semilocal search for the defect's structures."]}}